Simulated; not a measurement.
{"material": "amorphous SiO₂/largely crystalline HfO₂ with an oxide layer of 50% Nb and 50% Tl", "family": "dipole layers between amorphous silica and largely crystalline hafnia", "design": {"dopant": "Nb", "codopant": "Tl", "share": 50}, "added_cations_1e14_per_cm2": {"Nb": 3.63, "Tl": 3.63}, "method": "Learned potentials made this structure. NEP89 quenched the two films, and PET-MAD relaxed them, and then, with every mass set to 25 u, melted the middle of the stack at 5000 K, held it at 3200 K for 4.5 ps, cooled it to 1400 K in 9 ps and then to 100 K, and relaxed it. r²SCAN at 500 eV (PAW, Γ point, dipole correction) then relaxed it for up to 12 steps, towards 0.12 eV/Å. Atoms tagged 0 stayed where the potentials put them, and those tagged 2 moved as one body. The undoped stacks' and crystalline oxides' values were calculated beforehand in the DFT code, with the same PAW files. A threshold shift is the vacuum step of a blank, which is the same stack with a layer of HfO₂, less this stack's.", "check_against_measurements": "This method missed its check: for six elements, differences between mean shifts were 0.32 V off, where 0.25 was allowed and predicting no change gives 0.44. That supports a large change's direction, and not its size. The other quantities are unchecked. No measured shift was compared for Nb. No measured shift was compared for Tl.", "limits": "There is no silicon channel, gate metal or fixed charge, and the layer was put at the interface by hand. The potentials have no explicit long-range electrostatics. PET-MAD's energies favour large dipoles more than r²SCAN's do, so it probably exaggerates differences between layers. The slab's free faces can set its gap. The melt's height is fixed by an assumed volume for each oxide, which the added thickness mostly repeats.", "note": "This is one small glass. Its step scatters from glass to glass by 0.6 to 1.2 V, depending on the layer, so only the mean of many is a prediction. A state's shares are as the DFT code divides it among the atoms, and another division would give other shares.", "zero_of_the_shifts": "The blank only adds HfO₂ to HfO₂, which should shift nothing, yet its vacuum step lies 0.26 ± 0.05 V from that of the stack with no layer, for an unknown cause. So the zero of these shifts is unsure by about that much, and those from the blank were mostly more negative than the measured ones.", "threshold_shift_of_all_cells_V": {"mean": -0.577, "standard_error": 0.077, "cells": 125, "mean_from_the_stack_with_no_layer": -0.313}, "r2SCAN": {"vacuum_step_hafnia_less_silica_eV": -0.599, "slab_gap_eV": 3.145, "highest_filled_state_shares": {"Si": 0.0, "O": 0.94, "Hf": 0.04, "Nb": 0.01, "Tl": 0.01}, "lowest_empty_state_shares": {"Si": 0.0, "O": 0.33, "Hf": 0.05, "Nb": 0.61, "Tl": 0.01}, "threshold_shift_V": -1.027, "largest_force_left_eV_per_angstrom": 0.103, "dopants": {"Nb": {"effective_coordination_number": 4.45, "oxygen_bond_angstrom": 1.909, "share_of_its_oxygens_on_Si": 0.06, "share_of_its_oxygens_on_Hf": 0.76}, "Tl": {"effective_coordination_number": 3.81, "oxygen_bond_angstrom": 2.618, "share_of_its_oxygens_on_Si": 0.31, "share_of_its_oxygens_on_Hf": 0.5}}, "Si_O_Si_bridges": 45, "oxygens_on_one_Si": 6, "O_O_bonds": 0}, "structure_from_the_learned_potentials": {"cell_angstrom": [10.5, 10.5, 30.0], "elements": "Si Si O O Si O O Si O Si Si Si O O O O Si Si O O O O Si O O O O O Si O Si O O O O O Si O Si O Si O O O O O O O O O Si O Si Si Si Si O Si O O O O O Si Si O O O O O O Si O O O O O O Hf O O O O O Hf O O Hf O Hf O O Hf O O O Hf Hf O Hf Hf O O Hf O O O O Hf Hf O Hf Hf Hf O O O O Hf O O O O O O O Hf O Hf Hf O O Hf O O O O Hf Hf Hf O Hf O O Nb Tl O O O O Nb Nb O O O O Tl Tl Nb Tl O O O O", "tags": "10011110111001011101001010100101101010011100011111101000111000010011101011221221211222222111112112122221121222212121111222111111212221212121112211111111111111111111", "positions_angstrom": [[4.113, 2.478, 16.747], [10.06, 7.42, 6.578], [2.42, 7.739, 7.717], [3.386, 7.954, 10.018], [9.912, 0.925, 12.945], [0.66, 3.342, 9.842], [8.505, 2.135, 9.491], [6.4, 3.985, 7.125], [6.243, 2.516, 13.43], [3.116, 0.407, 12.328], [7.215, 2.235, 12.176], [7.18, 6.887, 6.272], [9.618, 8.591, 7.63], [4.543, 4.325, 12.928], [2.889, 2.609, 8.641], [0.509, 9.401, 9.85], [0.763, 3.433, 11.476], [8.124, 3.761, 9.721], [6.654, 5.325, 6.182], [1.433, 8.247, 11.919], [2.307, 5.9, 5.921], [6.117, 7.909, 5.542], [3.57, 4.681, 11.708], [0.992, 3.598, 7.115], [4.228, 4.369, 10.25], [8.722, 7.001, 5.713], [9.567, 7.429, 11.211], [6.251, 1.048, 8.689], [8.091, 9.01, 7.995], [7.369, 3.568, 11.194], [3.432, 8.661, 8.567], [2.187, 0.643, 10.938], [2.177, 0.297, 13.658], [0.709, 1.144, 8.562], [10.408, 4.77, 11.949], [4.889, 4.062, 7.694], [10.136, 5.921, 10.798], [2.571, 5.163, 8.396], [4.986, 8.916, 6.167], [3.197, 6.247, 11.896], [1.562, 0.109, 9.529], [9.83, 10.019, 12.084], [0.806, 8.001, 5.674], [0.138, 6.085, 7.339], [6.625, 2.439, 6.544], [3.344, 1.027, 16.51], [6.844, 0.974, 11.2], [2.486, 6.46, 18.728], [0.337, 2.087, 12.252], [9.077, 5.097, 9.88], [2.301, 7.223, 10.974], [2.778, 10.134, 8.56], [0.016, 8.799, 11.275], [1.266, 2.675, 8.45], [3.678, 4.028, 8.761], [6.469, 0.862, 7.064], [1.125, 6.336, 10.234], [4.664, 2.857, 13.614], [5.571, 2.46, 17.455], [7.447, 4.266, 8.324], [7.717, 10.283, 7.008], [4.834, 8.659, 7.773], [3.55, 8.438, 5.48], [7.48, 0.832, 9.715], [1.484, 5.181, 7.17], [7.299, 7.582, 7.758], [2.268, 3.768, 11.877], [8.02, 9.788, 9.462], [8.512, 1.721, 12.953], [5.354, 0.035, 6.139], [4.079, 9.687, 12.133], [2.321, 7.546, 6.102], [5.001, 8.094, 20.449], [3.113, 3.287, 17.835], [3.656, 4.364, 24.469], [6.101, 7.858, 24.517], [3.091, 5.724, 16.179], [6.421, 6.106, 22.704], [7.538, 0.858, 22.984], [0.447, 5.311, 16.153], [3.7, 6.103, 22.508], [5.594, 6.512, 14.548], [0.064, 9.961, 19.35], [8.955, 9.606, 22.508], [7.539, 4.357, 22.99], [8.909, 7.858, 24.465], [3.655, 0.859, 24.46], [2.29, 7.855, 22.986], [6.096, 0.854, 24.509], [9.068, 2.738, 20.468], [7.461, 9.44, 18.896], [2.633, 0.904, 20.868], [8.954, 9.461, 20.365], [5.807, 5.158, 17.031], [8.903, 0.86, 24.461], [1.779, 9.527, 16.448], [3.808, 9.738, 20.434], [10.203, 6.106, 24.094], [2.446, 7.992, 20.845], [2.29, 4.357, 22.991], [4.954, 9.604, 24.088], [6.42, 2.608, 22.702], [1.175, 9.607, 22.706], [1.078, 8.326, 18.959], [10.317, 4.216, 20.992], [6.1, 4.353, 24.52], [0.069, 5.284, 18.687], [8.948, 2.611, 22.508], [4.952, 6.104, 24.096], [2.286, 0.858, 22.989], [3.699, 2.614, 22.51], [9.4, 5.824, 20.389], [7.541, 7.856, 22.99], [1.811, 4.944, 17.598], [1.171, 6.105, 22.699], [5.208, 7.869, 17.591], [8.152, 0.823, 20.831], [7.749, 7.771, 20.869], [3.613, 2.656, 20.325], [8.907, 4.364, 24.466], [3.703, 9.604, 22.504], [1.17, 2.606, 22.699], [10.274, 7.663, 20.366], [5.448, 5.815, 19.583], [5.057, 0.601, 19.696], [2.808, 4.427, 20.744], [6.628, 0.826, 18.395], [3.947, 8.386, 15.486], [10.202, 9.605, 24.095], [3.673, 6.336, 20.369], [0.851, 7.854, 24.516], [0.846, 0.858, 24.518], [4.952, 2.606, 24.095], [7.736, 2.552, 18.865], [0.85, 4.354, 24.516], [7.776, 4.379, 20.696], [3.659, 7.857, 24.458], [6.512, 7.574, 19.212], [10.201, 2.607, 24.093], [6.544, 4.255, 18.708], [3.913, 1.806, 12.673], [1.445, 0.642, 15.442], [6.426, 9.605, 22.696], [8.949, 6.108, 22.508], [9.433, 2.406, 17.298], [7.933, 9.42, 15.434], [0.535, 2.265, 16.307], [7.993, 6.106, 18.685], [5.607, 10.351, 16.93], [8.609, 4.08, 16.953], [3.916, 9.518, 16.895], [4.822, 6.481, 16.157], [5.345, 3.282, 19.978], [10.347, 7.667, 17.528], [10.175, 0.467, 14.454], [4.219, 2.988, 15.175], [7.633, 5.337, 13.946], [1.465, 7.469, 14.756], [9.428, 6.047, 17.046], [5.905, 8.461, 12.484], [10.312, 2.335, 18.93], [8.355, 6.806, 15.796], [3.014, 9.275, 18.63], [8.332, 0.93, 17.017]]}, "structure_after_r2SCAN": {"cell_angstrom": [10.5, 10.5, 30.0], "elements": "Si Si O O Si O O Si O Si Si Si O O O O Si Si O O O O Si O O O O O Si O Si O O O O O Si O Si O Si O O O O O O O O O Si O Si Si Si Si O Si O O O O O Si Si O O O O O O Si O O O O O O Hf O O O O O Hf O O Hf O Hf O O Hf O O O Hf Hf O Hf Hf O O Hf O O O O Hf Hf O Hf Hf Hf O O O O Hf O O O O O O O Hf O Hf Hf O O Hf O O O O Hf Hf Hf O Hf O O Nb Tl O O O O Nb Nb O O O O Tl Tl Nb Tl O O O O", "tags": "10011110111001011101001010100101101010011100011111101000111000010011101011221221211222222111112112122221121222212121111222111111212221212121112211111111111111111111", "positions_angstrom": [[4.351, 2.536, 16.588], [10.06, 7.42, 6.578], [2.42, 7.739, 7.717], [3.404, 7.929, 9.996], [10.018, 0.927, 12.912], [0.68, 3.355, 9.84], [8.53, 2.132, 9.415], [6.4, 3.985, 7.125], [6.303, 2.456, 13.387], [3.278, 0.413, 12.21], [7.319, 2.208, 12.171], [7.18, 6.887, 6.272], [9.618, 8.591, 7.63], [4.661, 4.359, 12.838], [2.889, 2.609, 8.641], [0.516, 9.394, 9.81], [0.806, 3.463, 11.472], [8.166, 3.754, 9.697], [6.654, 5.325, 6.182], [1.464, 8.271, 11.87], [2.307, 5.9, 5.921], [6.117, 7.909, 5.542], [3.62, 4.716, 11.685], [0.992, 3.598, 7.115], [4.255, 4.4, 10.222], [8.722, 7.001, 5.713], [9.591, 7.434, 11.181], [6.251, 1.048, 8.689], [8.091, 9.01, 7.995], [7.468, 3.542, 11.187], [3.432, 8.661, 8.567], [2.207, 0.626, 10.92], [2.466, 0.215, 13.61], [0.709, 1.144, 8.562], [10.414, 4.776, 11.94], [4.889, 4.062, 7.694], [10.152, 5.921, 10.786], [2.571, 5.163, 8.396], [4.986, 8.916, 6.167], [3.241, 6.28, 11.884], [1.565, 0.11, 9.523], [9.862, 10.036, 12.036], [0.806, 8.001, 5.674], [0.138, 6.085, 7.339], [6.625, 2.439, 6.544], [3.621, 1.059, 16.405], [6.951, 0.963, 11.191], [2.825, 6.674, 18.415], [0.423, 2.099, 12.228], [9.12, 5.094, 9.84], [2.315, 7.218, 10.955], [2.778, 10.134, 8.56], [0.035, 8.804, 11.241], [1.266, 2.675, 8.45], [3.678, 4.028, 8.761], [6.469, 0.862, 7.064], [1.148, 6.318, 10.23], [4.745, 2.876, 13.49], [5.857, 2.559, 17.166], [7.447, 4.266, 8.324], [7.717, 10.283, 7.008], [4.834, 8.659, 7.773], [3.55, 8.438, 5.48], [7.511, 0.837, 9.687], [1.484, 5.181, 7.17], [7.299, 7.582, 7.758], [2.3, 3.837, 11.87], [8.028, 9.782, 9.45], [8.609, 1.708, 12.978], [5.354, 0.035, 6.139], [4.306, 9.78, 11.895], [2.321, 7.546, 6.102], [5.398, 8.272, 20.176], [3.42, 3.365, 17.718], [4.057, 4.583, 24.169], [6.502, 8.077, 24.216], [3.478, 5.786, 15.962], [6.822, 6.325, 22.404], [7.939, 1.078, 22.684], [0.849, 5.455, 15.916], [4.101, 6.322, 22.208], [5.892, 6.662, 14.276], [0.439, 10.216, 18.993], [9.356, 9.825, 22.207], [7.939, 4.576, 22.69], [9.31, 8.078, 24.165], [4.056, 1.078, 24.159], [2.69, 8.074, 22.686], [6.497, 1.073, 24.209], [9.44, 2.964, 20.161], [7.865, 9.598, 18.585], [3.046, 1.114, 20.557], [9.368, 9.663, 20.041], [6.218, 5.29, 16.713], [9.303, 1.08, 24.161], [1.985, 9.518, 16.432], [4.216, 9.935, 20.162], [10.604, 6.325, 23.793], [2.841, 8.218, 20.56], [2.69, 4.577, 22.69], [5.355, 9.823, 23.788], [6.821, 2.828, 22.402], [1.576, 9.826, 22.406], [1.451, 8.611, 18.484], [10.66, 4.453, 20.712], [6.501, 4.572, 24.22], [0.406, 5.479, 18.405], [9.349, 2.831, 22.208], [5.353, 6.324, 23.796], [2.687, 1.077, 22.688], [4.1, 2.833, 22.21], [9.77, 6.074, 20.086], [7.942, 8.075, 22.69], [2.143, 5.09, 17.394], [1.571, 6.325, 22.399], [5.618, 8.013, 17.305], [8.566, 1.033, 20.514], [8.168, 7.947, 20.57], [3.922, 2.89, 19.991], [9.308, 4.583, 24.166], [4.103, 9.823, 22.204], [1.57, 2.826, 22.399], [10.661, 7.898, 19.952], [5.778, 6.001, 19.27], [5.503, 0.68, 19.338], [3.158, 4.661, 20.438], [7.038, 0.99, 18.045], [4.213, 8.509, 15.272], [10.602, 9.825, 23.795], [4.013, 6.574, 20.068], [1.252, 8.073, 24.216], [1.246, 1.077, 24.217], [5.352, 2.826, 23.795], [8.106, 2.754, 18.525], [1.25, 4.573, 24.216], [8.133, 4.591, 20.373], [4.059, 8.076, 24.158], [6.904, 7.758, 18.957], [10.601, 2.826, 23.793], [6.877, 4.439, 18.464], [3.969, 1.88, 12.509], [1.694, 0.609, 15.354], [6.826, 9.824, 22.396], [9.349, 6.328, 22.207], [9.794, 2.573, 16.999], [8.174, 9.453, 15.129], [0.902, 2.348, 16.028], [8.338, 6.276, 18.364], [6.035, 10.483, 16.554], [9.01, 4.23, 16.563], [4.375, 9.63, 16.676], [5.164, 6.606, 15.9], [5.693, 3.42, 19.691], [10.582, 7.852, 17.204], [10.415, 0.434, 14.373], [4.281, 3.046, 15.031], [7.819, 5.07, 14.048], [1.793, 7.531, 14.56], [9.768, 6.206, 16.735], [5.958, 8.24, 12.022], [10.694, 2.589, 18.627], [8.747, 6.884, 15.4], [3.46, 9.416, 18.372], [8.723, 1.077, 16.713]]}, "run_times": ["melt and quench of 2 cells with the learned potential PET-MAD, 64 runs (164 atoms): 2,164 to 11,485 s each on 4 vCPUs (AMD EPYC, Intel Xeon).", "r²SCAN relaxation, 126 runs (164 atoms): 118 to 1,470 s each on 16 vCPUs (AMD EPYC, Intel Xeon).", "HSE06 single point, 4 runs (164 atoms): 446 to 1,003 s each on 16 vCPUs (AMD EPYC, Intel Xeon)."]}